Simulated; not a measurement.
{"formula": "Rb3Sr2PaO6", "space_group": "C2/m", "property": "relaxed structure and formation energy", "method": {"name": "r²SCAN", "program": "dft", "known_error": "On compounds of Pa to Cm in our tests, with or without rVV10, it missed over 50 measured formation enthalpies by 0.07 to 0.08 eV per atom and 147 volumes by 2.2% on average. Its competing phases and elements may have used any of our builds. Put on one zero, their energies agreed within 0.13 meV per atom in nine of ten, but about one magnetic run in fifty ended in another state."}, "notes": ["A learned potential took the relaxation's first steps, and DFT finished it. No distortion of lower symmetry was looked for, except any that an order of spins or orbitals brings, so the crystal may be unstable against one.", "The values with spin–orbit coupling rest on a further run, with no atom moved. All the others leave it out. With Pa to Cm we haven't tested the coupling's effect on the formation energy against measurement, and it can differ much between functionals and between programs.", "The hull is built from a list of measured and predicted phases of these elements, in the same method. Most of those were relaxed by a learned potential and then loosely by DFT, which in a few left the potential's cell as it was.", "In our tests the cohesive energies of Th to Cm missed by up to 1 eV per atom.", "A label such as Rb1 counts that element's sites, in the structure's order.", "The formation energy is relative to bcc Rb, fcc Sr (ferromagnetic in r²SCAN, unlike the real metal; the moments lower that metal by about 8 meV per Sr atom), tetragonal Pa and O₂ molecules.", "Our list of phases has no other structure of this formula, so none was compared.", "Few compounds of Pa have been made, so a missing competing phase is likelier than usual.", "Protactinium has no stable isotope, so this crystal is radioactive.", "Where empty 5f levels set the gap, that in r²SCAN can be far narrower than a hybrid functional's, and we haven't tested it against measurement.", "With spin–orbit coupling a gap in r²SCAN is usually too narrow, so it needn't be nearer the real one than the gap without."], "values": {"formation_energy_eV_per_atom": -2.788, "energy_above_hull_meV_per_atom": 0, "cohesive_energy_eV_per_atom": 5.23, "band_gap_eV": 3.84, "gap_is_direct": false, "least_direct_gap_eV": 3.91, "density_g_per_cm3": 5.53, "volume_Å3_per_atom": 18.98, "magnetic_order": "none", "formation_energy_with_spin_orbit_eV_per_atom": -2.797, "band_gap_with_spin_orbit_eV": 3.56, "least_direct_gap_with_spin_orbit_eV": 3.64, "dimensions_of_bonding": 3, "is_polar": false, "nearest_neighbours_Å": {"Pa–O": 2.21, "Sr–O": 2.55, "Rb–O": 2.87}, "neighbours": {"Rb1": "6 O (4 at 2.87 and 2 at 3.14 Å)", "Rb2": "6 O (2 at 2.88, 2 at 2.89 and 2 at 3.12 Å)", "Sr": "6 O (4 at 2.55 and 2 at 2.56 Å) [SrO₆ octahedron, angles 73 to 100°]", "Pa": "6 O (4 at 2.21 and 2 at 2.22 Å) [PaO₆ octahedron, angles 86 to 94°]", "O1": "1 Pa at 2.22 Å, 2 Sr at 2.56 Å and 3 Rb (2 at 2.89 and 1 at 3.14 Å)", "O2": "1 Pa at 2.21 Å, 2 Sr at 2.55 Å and 3 Rb (1 at 2.87, 1 at 2.88 and 1 at 3.12 Å)"}, "shortest_distances_of_other_pairs_Å": {"Rb–Rb": 3.63, "Sr–Sr": 3.66, "Sr–Pa": 3.67, "Rb–Sr": 3.86, "Rb–Pa": 3.88}, "lowest_mixture_of_other_formulas": [{"formula": "Rb3PaO4", "space_group": "P2/c", "share_of_atoms": 0.667, "formation_energy_eV_per_atom": -2.624, "structure_is_by_analogy": true}, {"formula": "SrO", "space_group": "Fm-3m", "share_of_atoms": 0.333, "formation_energy_eV_per_atom": -2.976, "structure_is_from": "the Materials Project"}], "energy_above_that_mixture_meV_per_atom": -46}, "structure": {"cell": {"a": 6.362, "b": 11.004, "c": 6.841, "beta": 108.03}, "sites": [["Rb", "2a", 0, 0, 0], ["Rb", "4g", 0, 0.3295, 0], ["Sr", "4h", 0, 0.1665, 0.5], ["Pa", "2d", 0, 0.5, 0.5], ["O", "4i", 0.2688, 0, 0.6846], ["O", "8j", 0.2079, 0.3533, 0.6831]], "relaxed_in": "r²SCAN", "before_relaxation": {"source": "a calculated one from the Alexandria database", "space_group": "C2/m", "cell": {"a": 6.419, "b": 11.107, "c": 6.907, "beta": 108.05}, "sites": [["Rb", "2a", 0, 0, 0], ["Rb", "4g", 0, 0.331, 0], ["Sr", "4h", 0, 0.1666, 0.5], ["Pa", "2d", 0, 0.5, 0.5], ["O", "4i", 0.2695, 0, 0.6835], ["O", "8j", 0.2071, 0.3539, 0.6825]]}}, "notes_on_the_results": {"notes": ["Through its 6 O, Sr shares edges with 3 Sr and 3 Pa. Through its 6 O, Pa shares edges with 6 Sr. That count leaves out Rb.", "The relaxed crystal is itself among the listed phases, one from Alexandria.", "No moments survive from a start with parallel spins.", "The band gap is indirect, from the zone-boundary point k = (0, 1, 0) to a point near k = (0.21, 1, 0.38). The least direct gap lies at a point near k = (0.24, 1, 0.18). Here k is in the reciprocal axes of the conventional cell."]}, "run_times": {"relaxation_and_ground_state": ["The learned potential PET-MAD, first guess at the structure, which DFT may not use (12 atoms): 12 s on 4 vCPUs (Intel Xeon).", "r²SCAN single point, 3 runs (12 atoms): from 8 s (3×3×3 k-mesh) to 46 s (180 k-points) on 4 vCPUs, summing to 69 s.", "r²SCAN relaxation (12 atoms, 45 k-points, 5 steps): 18 s on 4 vCPUs (AMD EPYC).", "r²SCAN single point with band energies (12 atoms, 36 k-points, bands at 98 k-points): 10 s on 16 vCPUs (AMD EPYC).", "r²SCAN single point with band energies, 2 runs (12 atoms, 36 k-points): 10 s (bands at 11 k-points) and 15 s (bands at 53 k-points) on 4 vCPUs (AMD EPYC).", "r²SCAN+SOC single point with band energies, 2 runs (12 atoms, 3×3×3 k-mesh): 9 s (bands at 12 k-points) and 10 s (with a search for the band edges over many further k-points) on 16 vCPUs (AMD EPYC).", "Together these used 16 vCPU-minutes."]}}